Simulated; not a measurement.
{"series": "insertion in a surface bond, as the crystal changes (reaction: GaCH₃(g) + NH₂* → NH(GaH(CH₃))*; face: (0001); cover of the other sites: H; other atom's group: H)", "what_changes": "the crystal", "about": "These values are gathered from the members' own records, and the series may have further members that aren't given here. A pair of members is compared in the methods that have both. The methods disagree on it if two put it in opposite orders, each by more than any stated margin, and it's otherwise too close to tell if one is within that margin. Signs are counted likewise. A percentage is null where the mean size is within the margin. Agreement between methods doesn't show that they're right.", "quantities": [{"quantity": "the barrier from the lowest earlier minimum on the surface to the saddle, in eV", "methods_and_checks": ["Plane-wave PAW DFT on slabs in the DFT code, with no zero-point terms. A learned potential proposed the structures, r²SCAN+rVV10 converged them, and any other method is a single point on those. This sort of step hasn't been checked against measurements. Where 17 of our saddles' energies from the gas were set against experiments, mostly for small molecules on silicon and metals, r²SCAN+rVV10 was off by 0.38 eV on average (70% of their mean size), and too low in 16. On the same structures the error was 0.30 eV (55%) in rev-vdW-DF2, 0.28 eV (51%) in RPBE. RPBE has no dispersion term, so can put a state that dispersion binds, as it does a large adsorbed molecule, far too high. The methods' agreement is therefore also counted without it."], "members": [{"member": "AlN, at a surface Al atom, with one top atom in four uncovered", "note": "Its own record lists a doubt.", "r²SCAN+rVV10": 1.15, "HSE06-D3(BJ)": 1.1, "rev-vdW-DF2": 0.85, "RPBE": 0.91}, {"member": "GaN, at a surface Ga atom, with one top atom in four uncovered", "note": "Its own record lists a doubt.", "r²SCAN+rVV10": 2.47, "HSE06-D3(BJ)": 2.64, "rev-vdW-DF2": 2.33, "RPBE": 2.35, "ωB97M-V": 2.89}, {"member": "InN, at a surface In atom, with one top atom in four uncovered", "note": "Its own record lists a doubt. One of its states has partly filled levels, and so no true spin state.", "r²SCAN+rVV10": 1.58, "HSE06-D3(BJ)": 1.64, "rev-vdW-DF2": 1.51, "RPBE": 1.51}], "agreement": {"margin": 0.03, "all methods but RPBE": {"on_each_member's_sign": {"agree": 3, "disagree": 0}, "on_each_pair's_order": {"agree": 3, "disagree": 0}}, "all methods": {"on_each_member's_sign": {"agree": 3, "disagree": 0}, "on_each_pair's_order": {"agree": 3, "disagree": 0}}, "HSE06-D3(BJ) against r²SCAN+rVV10": {"on_each_member's_sign": {"agree": 3, "disagree": 0}, "on_each_pair's_order": {"agree": 3, "disagree": 0}, "mean_difference": 0.06, "mean_absolute_difference_as_percent_of_the_mean_size": 5.4, "mean_absolute_difference_in_changes_between_members_as_percent_of_their_mean_size": 16.7}, "rev-vdW-DF2 against r²SCAN+rVV10": {"on_each_member's_sign": {"agree": 3, "disagree": 0}, "on_each_pair's_order": {"agree": 3, "disagree": 0}, "mean_difference": -0.17, "mean_absolute_difference_as_percent_of_the_mean_size": 9.8, "mean_absolute_difference_in_changes_between_members_as_percent_of_their_mean_size": 17.4}, "RPBE against r²SCAN+rVV10": {"on_each_member's_sign": {"agree": 3, "disagree": 0}, "on_each_pair's_order": {"agree": 3, "disagree": 0}, "mean_difference": -0.143, "mean_absolute_difference_as_percent_of_the_mean_size": 8.3, "mean_absolute_difference_in_changes_between_members_as_percent_of_their_mean_size": 12.9}}}, {"quantity": "the largest rise on the whole way from the reactants to the products, any desorption included, in eV", "methods_and_checks": ["Plane-wave PAW DFT on slabs in the DFT code, with no zero-point terms. A learned potential proposed the structures, r²SCAN+rVV10 converged them, and any other method is a single point on those. This sort of step hasn't been checked against measurements. Where 17 of our saddles' energies from the gas were set against experiments, mostly for small molecules on silicon and metals, r²SCAN+rVV10 was off by 0.38 eV on average (70% of their mean size), and too low in 16. On the same structures the error was 0.30 eV (55%) in rev-vdW-DF2, 0.28 eV (51%) in RPBE. RPBE has no dispersion term, so can put a state that dispersion binds, as it does a large adsorbed molecule, far too high. The methods' agreement is therefore also counted without it."], "members": [{"member": "AlN, at a surface Al atom, with one top atom in four uncovered", "note": "Its own record lists a doubt.", "r²SCAN+rVV10": 1.15, "HSE06-D3(BJ)": 1.1, "rev-vdW-DF2": 0.85, "RPBE": 0.91}, {"member": "GaN, at a surface Ga atom, with one top atom in four uncovered", "note": "Its own record lists a doubt.", "r²SCAN+rVV10": 2.47, "HSE06-D3(BJ)": 2.64, "rev-vdW-DF2": 2.33, "RPBE": 2.35, "ωB97M-V": 2.89}, {"member": "InN, at a surface In atom, with one top atom in four uncovered", "note": "Its own record lists a doubt. One of its states has partly filled levels, and so no true spin state.", "r²SCAN+rVV10": 1.58, "HSE06-D3(BJ)": 1.64, "rev-vdW-DF2": 1.51, "RPBE": 1.51}], "agreement": {"margin": 0.03, "all methods but RPBE": {"on_each_member's_sign": {"agree": 3, "disagree": 0}, "on_each_pair's_order": {"agree": 3, "disagree": 0}}, "all methods": {"on_each_member's_sign": {"agree": 3, "disagree": 0}, "on_each_pair's_order": {"agree": 3, "disagree": 0}}, "HSE06-D3(BJ) against r²SCAN+rVV10": {"on_each_member's_sign": {"agree": 3, "disagree": 0}, "on_each_pair's_order": {"agree": 3, "disagree": 0}, "mean_difference": 0.06, "mean_absolute_difference_as_percent_of_the_mean_size": 5.4, "mean_absolute_difference_in_changes_between_members_as_percent_of_their_mean_size": 16.7}, "rev-vdW-DF2 against r²SCAN+rVV10": {"on_each_member's_sign": {"agree": 3, "disagree": 0}, "on_each_pair's_order": {"agree": 3, "disagree": 0}, "mean_difference": -0.17, "mean_absolute_difference_as_percent_of_the_mean_size": 9.8, "mean_absolute_difference_in_changes_between_members_as_percent_of_their_mean_size": 17.4}, "RPBE against r²SCAN+rVV10": {"on_each_member's_sign": {"agree": 3, "disagree": 0}, "on_each_pair's_order": {"agree": 3, "disagree": 0}, "mean_difference": -0.143, "mean_absolute_difference_as_percent_of_the_mean_size": 8.3, "mean_absolute_difference_in_changes_between_members_as_percent_of_their_mean_size": 12.9}}}, {"quantity": "the saddle's energy from the gas, in eV", "methods_and_checks": ["Plane-wave PAW DFT on slabs in the DFT code, with no zero-point terms. A learned potential proposed the structures, r²SCAN+rVV10 converged them, and any other method is a single point on those. This sort of step hasn't been checked against measurements. Where 17 of our saddles' energies from the gas were set against experiments, mostly for small molecules on silicon and metals, r²SCAN+rVV10 was off by 0.38 eV on average (70% of their mean size), and too low in 16. On the same structures the error was 0.30 eV (55%) in rev-vdW-DF2, 0.28 eV (51%) in RPBE. RPBE has no dispersion term, so can put a state that dispersion binds, as it does a large adsorbed molecule, far too high. The methods' agreement is therefore also counted without it."], "members": [{"member": "AlN, at a surface Al atom, with one top atom in four uncovered", "note": "Its own record lists a doubt.", "r²SCAN+rVV10": -0.08, "HSE06-D3(BJ)": 0.0, "rev-vdW-DF2": 0.2, "RPBE": 0.71}, {"member": "GaN, at a surface Ga atom, with one top atom in four uncovered", "note": "Its own record lists a doubt.", "r²SCAN+rVV10": -0.63, "HSE06-D3(BJ)": -0.47, "rev-vdW-DF2": -0.29, "RPBE": 0.26, "ωB97M-V": 0.04}, {"member": "InN, at a surface In atom, with one top atom in four uncovered", "note": "Its own record lists a doubt. One of its states has partly filled levels, and so no true spin state.", "r²SCAN+rVV10": -1.06, "HSE06-D3(BJ)": -0.88, "rev-vdW-DF2": -0.72, "RPBE": -0.19}], "agreement": {"margin": 0.03, "all methods but RPBE": {"on_each_member's_sign": {"agree": 1, "disagree": 2}, "on_each_pair's_order": {"agree": 3, "disagree": 0}}, "all methods": {"on_each_member's_sign": {"agree": 1, "disagree": 2}, "on_each_pair's_order": {"agree": 3, "disagree": 0}}, "HSE06-D3(BJ) against r²SCAN+rVV10": {"on_each_member's_sign": {"agree": 2, "disagree": 0, "too_close_to_tell": 1}, "on_each_pair's_order": {"agree": 3, "disagree": 0}, "mean_difference": 0.14, "mean_absolute_difference_as_percent_of_the_mean_size": 23.7, "mean_absolute_difference_in_changes_between_members_as_percent_of_their_mean_size": 10.2}, "rev-vdW-DF2 against r²SCAN+rVV10": {"on_each_member's_sign": {"agree": 2, "disagree": 1}, "on_each_pair's_order": {"agree": 3, "disagree": 0}, "mean_difference": 0.32, "mean_absolute_difference_as_percent_of_the_mean_size": 54.2, "mean_absolute_difference_in_changes_between_members_as_percent_of_their_mean_size": 6.1}, "RPBE against r²SCAN+rVV10": {"on_each_member's_sign": {"agree": 1, "disagree": 2}, "on_each_pair's_order": {"agree": 3, "disagree": 0}, "mean_difference": 0.85, "mean_absolute_difference_as_percent_of_the_mean_size": 144.1, "mean_absolute_difference_in_changes_between_members_as_percent_of_their_mean_size": 10.2}}}, {"quantity": "the adsorption energy, in eV", "methods_and_checks": ["Plane-wave PAW DFT on slabs in the DFT code, with no zero-point terms. A learned potential proposed the structures, r²SCAN+rVV10 converged them, and any other method is a single point on those. This sort of step hasn't been checked against measurements. Where 17 of our saddles' energies from the gas were set against experiments, mostly for small molecules on silicon and metals, r²SCAN+rVV10 was off by 0.38 eV on average (70% of their mean size), and too low in 16. On the same structures the error was 0.30 eV (55%) in rev-vdW-DF2, 0.28 eV (51%) in RPBE. RPBE has no dispersion term, so can put a state that dispersion binds, as it does a large adsorbed molecule, far too high. The methods' agreement is therefore also counted without it."], "members": [{"member": "AlN, at a surface Al atom, with one top atom in four uncovered", "note": "Its own record lists a doubt. In its adsorbed state the surface is already a radical, so the gas has begun to react.", "r²SCAN+rVV10": -1.22, "HSE06-D3(BJ)": -1.09, "rev-vdW-DF2": -0.65, "RPBE": -0.2}, {"member": "GaN, at a surface Ga atom, with one top atom in four uncovered", "note": "Its own record lists a doubt. In its adsorbed state a bond of the surface's own has already changed.", "r²SCAN+rVV10": -3.1, "HSE06-D3(BJ)": -3.1, "rev-vdW-DF2": -2.62, "RPBE": -2.09, "ωB97M-V": -2.85}, {"member": "InN, at a surface In atom, with one top atom in four uncovered", "note": "Its own record lists a doubt. One of its states has partly filled levels, and so no true spin state. In its adsorbed state the surface is already a radical, so the gas has begun to react.", "r²SCAN+rVV10": -2.64, "HSE06-D3(BJ)": -2.53, "rev-vdW-DF2": -2.24, "RPBE": -1.69}], "agreement": {"margin": 0.03, "all methods but RPBE": {"on_each_member's_sign": {"agree": 3, "disagree": 0}, "on_each_pair's_order": {"agree": 3, "disagree": 0}}, "all methods": {"on_each_member's_sign": {"agree": 3, "disagree": 0}, "on_each_pair's_order": {"agree": 3, "disagree": 0}}, "HSE06-D3(BJ) against r²SCAN+rVV10": {"on_each_member's_sign": {"agree": 3, "disagree": 0}, "on_each_pair's_order": {"agree": 3, "disagree": 0}, "mean_difference": 0.08, "mean_absolute_difference_as_percent_of_the_mean_size": 3.4, "mean_absolute_difference_in_changes_between_members_as_percent_of_their_mean_size": 6.9}, "rev-vdW-DF2 against r²SCAN+rVV10": {"on_each_member's_sign": {"agree": 3, "disagree": 0}, "on_each_pair's_order": {"agree": 3, "disagree": 0}, "mean_difference": 0.483, "mean_absolute_difference_as_percent_of_the_mean_size": 20.8, "mean_absolute_difference_in_changes_between_members_as_percent_of_their_mean_size": 9.0}, "RPBE against r²SCAN+rVV10": {"on_each_member's_sign": {"agree": 3, "disagree": 0}, "on_each_pair's_order": {"agree": 3, "disagree": 0}, "mean_difference": 0.993, "mean_absolute_difference_as_percent_of_the_mean_size": 42.8, "mean_absolute_difference_in_changes_between_members_as_percent_of_their_mean_size": 3.7}}}, {"quantity": "the reaction energy, in eV", "methods_and_checks": ["Plane-wave PAW DFT on slabs in the DFT code, with no zero-point terms. A learned potential proposed the structures, r²SCAN+rVV10 converged them, and any other method is a single point on those. This sort of step hasn't been checked against measurements. Where 17 of our saddles' energies from the gas were set against experiments, mostly for small molecules on silicon and metals, r²SCAN+rVV10 was off by 0.38 eV on average (70% of their mean size), and too low in 16. On the same structures the error was 0.30 eV (55%) in rev-vdW-DF2, 0.28 eV (51%) in RPBE. RPBE has no dispersion term, so can put a state that dispersion binds, as it does a large adsorbed molecule, far too high. The methods' agreement is therefore also counted without it."], "members": [{"member": "AlN, at a surface Al atom, with one top atom in four uncovered", "note": "Its own record lists a doubt.", "r²SCAN+rVV10": -2.32, "HSE06-D3(BJ)": -2.27, "rev-vdW-DF2": -1.83, "RPBE": -1.32}, {"member": "GaN, at a surface Ga atom, with one top atom in four uncovered", "note": "Its own record lists a doubt.", "r²SCAN+rVV10": -2.24, "HSE06-D3(BJ)": -2.16, "rev-vdW-DF2": -1.72, "RPBE": -1.21, "ωB97M-V": -1.9}, {"member": "InN, at a surface In atom, with one top atom in four uncovered", "note": "Its own record lists a doubt. One of its states has partly filled levels, and so no true spin state.", "r²SCAN+rVV10": -1.82, "HSE06-D3(BJ)": -1.77, "rev-vdW-DF2": -1.33, "RPBE": -0.87}], "agreement": {"margin": 0.03, "all methods but RPBE": {"on_each_member's_sign": {"agree": 3, "disagree": 0}, "on_each_pair's_order": {"agree": 3, "disagree": 0}}, "all methods": {"on_each_member's_sign": {"agree": 3, "disagree": 0}, "on_each_pair's_order": {"agree": 3, "disagree": 0}}, "HSE06-D3(BJ) against r²SCAN+rVV10": {"on_each_member's_sign": {"agree": 3, "disagree": 0}, "on_each_pair's_order": {"agree": 3, "disagree": 0}, "mean_difference": 0.06, "mean_absolute_difference_as_percent_of_the_mean_size": 2.8, "mean_absolute_difference_in_changes_between_members_as_percent_of_their_mean_size": 6.0}, "rev-vdW-DF2 against r²SCAN+rVV10": {"on_each_member's_sign": {"agree": 3, "disagree": 0}, "on_each_pair's_order": {"agree": 3, "disagree": 0}, "mean_difference": 0.5, "mean_absolute_difference_as_percent_of_the_mean_size": 23.5, "mean_absolute_difference_in_changes_between_members_as_percent_of_their_mean_size": 6.0}, "RPBE against r²SCAN+rVV10": {"on_each_member's_sign": {"agree": 3, "disagree": 0}, "on_each_pair's_order": {"agree": 3, "disagree": 0}, "mean_difference": 0.993, "mean_absolute_difference_as_percent_of_the_mean_size": 46.7, "mean_absolute_difference_in_changes_between_members_as_percent_of_their_mean_size": 16.0}}}]}